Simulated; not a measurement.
{"formula": "Rb2RuF8", "space_group": "C2/m", "property": "relaxed structure and formation energy", "method": {"name": "r²SCAN", "program": "dft", "known_error": "On oxides and halides in our tests, it missed measured formation enthalpies by 0.07 eV per atom and volumes by 1% on average. Its competing phases and elements may have used any of our builds. Put on one zero, their energies agreed within 0.13 meV per atom in nine of ten, but about one magnetic run in fifty ended in another state."}, "notes": ["The hull is built from a list of measured and predicted phases of these elements, in the same method. Most of those were relaxed by a learned potential and then loosely by DFT, which in a few left the potential's cell as it was.", "In our tests the cohesive energies of 22 transition metals missed by 0.4 eV per atom on average, and a compound carries its elements' errors in proportion.", "A label such as F1 counts that element's sites, in the structure's order.", "The formation energy is relative to bcc Rb, hcp Ru and F₂ molecules.", "Our list of phases has no other structure of this formula, so none was compared.", "The calculation leaves out spin–orbit coupling, which is strong on Ru, and can change or remove the moments, and with them the order and any gap.", "r²SCAN can choose the wrong magnetic order, or give one to a crystal that really has none."], "caution": "Some of these results are doubtful; see the notes after them.", "values": {"formation_energy_eV_per_atom": -2.255, "energy_above_hull_meV_per_atom": 43, "cohesive_energy_eV_per_atom": 3.6, "band_gap_eV": 2.03, "gap_is_direct": true, "least_direct_gap_eV": 2.03, "density_g_per_cm3": 3.19, "volume_Å3_per_atom": 20.08, "magnetic_order": "ferrimagnetic", "kind_of_order_is_decided_in_this_method": false, "net_moment_μB_per_formula_unit": 1.0, "dimensions_of_bonding": 3, "is_polar": false, "nearest_neighbours_Å": {"Ru–F": 1.86, "F–F": 1.98, "Rb–F": 2.74}, "neighbours": {"Rb": "8 F at 2.74 to 2.98 Å", "Ru": "6 F (2 at 1.86 and 4 at 1.87 Å) [RuF₆ octahedron]", "F1": "1 Ru at 1.86 Å and 1 Rb at 2.83 Å", "F2": "1 F at 1.98 Å and 3 Rb (1 at 2.74, 1 at 2.76 and 1 at 2.79 Å)", "F3": "1 Ru at 1.87 Å and 2 Rb at 2.91 and 2.98 Å"}, "shortest_distances_of_other_pairs_Å": {"Rb–Rb": 3.94}, "lowest_mixture_of_other_formulas": [{"formula": "RbRuF6", "space_group": "R-3", "share_of_atoms": 0.727, "formation_energy_eV_per_atom": -2.395, "structure_is_from": "our own calculations"}, {"formula": "RbF2", "space_group": "I4/mmm", "share_of_atoms": 0.273, "formation_energy_eV_per_atom": -2.038, "structure_is_from": "Alexandria"}], "energy_above_that_mixture_meV_per_atom": 43}, "structure": {"cell": {"a": 11.521, "b": 8.273, "c": 5.053, "beta": 113.43}, "sites": [["Rb", "4i", 0.3269, 0, 0.6994], ["Ru", "2a", 0, 0, 0], ["F", "4i", 0.0983, 0, 0.7841], ["F", "4i", 0.4339, 0, 0.3017], ["F", "8j", 0.1064, 0.159, 0.2382]], "relaxed_in": "r²SCAN", "before_relaxation": {"source": "a calculated one from the Alexandria database", "space_group": "C2/m", "cell": {"a": 11.647, "b": 8.396, "c": 5.18, "beta": 113.41}, "sites": [["Rb", "4i", 0.3272, 0, 0.6998], ["Ru", "2a", 0, 0, 0], ["F", "4i", 0.0996, 0, 0.7874], ["F", "4i", 0.433, 0, 0.3038], ["F", "8j", 0.1069, 0.1594, 0.2371]]}}, "notes_on_the_results": {"notes": ["A learned potential took the first steps in at least one of the crystal's relaxations, and DFT finished the one that gave this structure. No distortion of lower symmetry was looked for, except any that an order of spins or orbitals brings, so the crystal may be unstable against one.", "The lowest orders that were compared lie within 1 meV per magnetic atom of each other, so in this method the crystal would order only below about 10 K, if at all, unless other pairs of spins couple more strongly.", "The magnetic order is undecided, since the lowest states are too close to rank with confidence.", "Both edges of the gap belong to the minority spin. Its gap is called direct or indirect in the zone of the magnetic cell, which is twice as large as the crystal's primitive cell and folds its bands.", "Without a U, the gap in r²SCAN of a compound with moments on an open d shell can be several times too narrow."]}, "run_times": {"relaxation_and_ground_state": ["The learned potential PET-MAD, first guess at the structure, which DFT may not use (11 atoms): 25 s on 4 vCPUs (Intel Xeon).", "r²SCAN single point, 10 runs: from 7 s (11 atoms, 32 k-points, light settings) to 30 s (22 atoms, 16 k-points, spin-polarised, light settings) on 4 vCPUs (Intel Xeon), summing to 3.0 min.", "r²SCAN single point, 5 runs (spin-polarised): from 9 s (22 atoms, 16 k-points, light settings) to 28 s (44 atoms, 16 k-points, light settings) on 16 vCPUs (Intel Xeon), summing to 82 s.", "r²SCAN relaxation, 3 runs (11 atoms, spin-polarised): from 6 s (45 k-points, 2 steps) to 69 s (175 k-points, 13 steps) on 16 vCPUs, summing to 81 s.", "r²SCAN single point, 38 runs (spin-polarised): from 11 s (22 atoms, 16 k-points, light settings) to 5.4 min (22 atoms, 96 k-points) on 4 vCPUs (Intel Xeon), summing to 25 min.", "r²SCAN relaxation (22 atoms, 30 k-points, spin-polarised, 2 steps): 76 s on 4 vCPUs (Intel Xeon).", "r²SCAN single point with band energies, 2 runs (22 atoms, 96 k-points, spin-polarised): 91 s (bands at 74 k-points) and 1.9 min (bands at 92 k-points) on 16 vCPUs (Intel Xeon).", "Together these used 3.6 vCPU-hours."]}}